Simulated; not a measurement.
{"formula": "NiCo3Se4", "space_group": "P-43m", "property": "plasma frequency and Fermi velocity", "method": {"name": "r²SCAN", "program": "The DFT code and BoltzTraP2 26.3.1", "known_error": "In our tests on 28 metals, its plasma frequencies missed the measured ones by 13% in the median and were mostly too high, most of all in the magnets Fe and FeSn, at 1.7 and 2.6 times the measured."}, "notes": ["BoltzTraP2 interpolated the bands from 260 irreducible k-points. The sums over the Fermi surface are at 300 K, without spin–orbit coupling, averaged over magnetic domains. The plasma frequency is Drude's, unscreened. All electrons are taken to have one mean free path λ, which isn't calculated. Correlations that make electrons heavier are left out.", "These are the figures of the magnetic order that is given, and can change much with that order.", "The remaining notes are on the crystal's structure and ground state.", "Without a U, r²SCAN can turn an insulating sulfide or selenide with moments into a metal, as r²SCAN did GaV₄S₈ in our tests, though most such metals had no gap in HSE06 either.", "r²SCAN can give a metal moments that are too large, or that the real one lacks, and can choose the wrong order.", "r²SCAN puts the magnetic metals Cr, Fe and Co too low in energy beside many of their compounds, so this crystal's energy above the hull may be too high."], "caution": "The crystal's structure or ground state is in some doubt; see the notes after the results.", "structure": {"cell": {"a": 5.415}, "sites": [["Ni", "1a", 0, 0, 0], ["Co", "3d", 0.5, 0, 0], ["Se", "4e", 0.2546, 0.2546, 0.2546]], "relaxed_in": "r²SCAN", "starting_structure": "a calculated one from the Alexandria database"}, "values": {"plasma_frequency_eV": 0.79, "rms_fermi_velocity_1e5_m_per_s": 1.28, "resistivity_times_mean_free_path_1e-16_ohm_m2": 105}, "ground_state": {"method": "r²SCAN", "program": "dft", "energy_above_hull_meV_per_atom": 73, "magnetic_order": "antiferromagnetic"}, "notes_on_the_results": {"notes": ["On their own k-mesh, these sums have 0.29 states per eV and atom at the Fermi level.", "The remaining notes are on the crystal's structure and ground state.", "In its magnetic order, a distortion strains the crystal by up to 2.1% and shifts atoms by up to 0.02 Å, which is averaged out in the structure that is given."]}, "run_times": {"this_property": ["r²SCAN single point with band energies, 5 runs (16 atoms, 294 k-points, spin-polarised): from 39 s (bands at 40 k-points) to 4.4 min (bands at 260 k-points) on 16 vCPUs, summing to 12 min.", "BoltzTraP2, band interpolation and Boltzmann transport, 3 runs (16 atoms): from 3 s (16 bands, 40 irreducible k-points) to 4 s (18 bands, 260 irreducible k-points) on 4 vCPUs (AMD EPYC), summing to 10 s.", "Together these used 3.3 vCPU-hours."]}}